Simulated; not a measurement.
{"formula": "MnVF5", "space_group": "C2/c", "property": "effective masses", "method": {"name": "r²SCAN+U without spin–orbit coupling or phonons, as the bare bands' conductivity masses, averaged over each edge's carriers at 300 K", "program": "The DFT code and BoltzTraP2 26.3.1"}, "notes": ["A carrier's mass is the harmonic mean over directions.", "The distance to the next band is the least at one k-point, among the states within 0.1 eV of the edge.", "A density-of-states mass is that of one band with both spins which would hold as many carriers.", "The moments are held in their order, which a real crystal may have lost at 300 K. Another order, even of nearly the same energy, can halve or double a heavy mass.", "Values are capped at 50 mₑ. A heavier mass is only rough, and the interpolation's noise can make it far too light.", "These masses can depend strongly on the U, and with the same U two codes differed by a quarter in one of our tests. Real carriers in such a crystal may hop as small polarons, which are left out.", "Coordinates of k are in the reciprocal axes of the conventional cell.", "The remaining notes are on the crystal's structure and ground state.", "In our tests on five chlorides and bromides, the gap in r²SCAN with a U was up to 1.5 eV too narrow. We have tested no fluoride, whose gap may be several eV too narrow.", "r²SCAN+U can choose the wrong magnetic order, or give one to a crystal that really has none."], "caution": "Some of these results are doubtful; see the notes after them.", "structure": {"cell": {"a": 8.726, "b": 6.284, "c": 7.536, "beta": 115.94}, "sites": [["Mn", "4e", 0, 0.4613, 0.25], ["V", "4a", 0, 0, 0], ["F", "4e", 0, 0.1075, 0.25], ["F", "8f", 0.0199, 0.2995, 0.9612], ["F", "8f", 0.2404, 0.0318, 0.6297]], "relaxed_in": "r²SCAN+U (U = 1.7 eV on Mn and 1 eV on V)", "starting_structure": "a calculated one from the Alexandria database"}, "values": {"electron_mass_mₑ": "over 50", "electron_masses_by_direction_mₑ": {"at 5° from the normal to the bc plane": 40, "along b": "over 50", "at 5° from c": "over 50"}, "electron_density_of_states_mass_mₑ": 20, "effective_density_of_conduction_states_at_300_K_per_cm3": 2.2e+21, "conduction_bottom_at": "zone-boundary point k = (0.5, 0.5, 0)", "distance_to_the_next_conduction_band_of_its_spin_eV": 0.0, "distance_to_the_conduction_bottom_of_the_other_spin_eV": 1.23, "hole_mass_mₑ": 6.0, "hole_masses_by_direction_mₑ": {"along c": 2.5, "normal to the bc plane": 10, "along b": "over 50"}, "hole_density_of_states_mass_mₑ": 8.2, "effective_density_of_valence_states_at_300_K_per_cm3": 5.9e+20, "valence_top_at": "near k = (0.51, 0, 0)", "distance_to_the_next_valence_band_of_its_spin_eV": 0.12, "distance_to_the_valence_top_of_the_other_spin_eV": "over 3"}, "ground_state": {"method": "r²SCAN+U", "program": "dft", "energy_above_hull_meV_per_atom": 6, "magnetic_order": "ferromagnetic"}, "notes_on_the_results": {"notes": ["Electrons, whose edge lies at the zone-boundary point k = (0.5, 0.5, 0): 40.2 mₑ at 5° from the normal to the bc plane, 71 along b and 130 at 5° from c, with a harmonic mean of 64. Their density-of-states mass, that of one band with both spins which would hold as many carriers as all their valleys do, is 19.7 mₑ. At the edge's own wavevector, the next band of its spin lies 0.07 eV higher. Among the states within 0.1 eV of the edge, that vertical distance falls to zero. The other spin's edge lies about 1.23 eV higher.", "The valence band comes within 0.02 eV of its top at the zone-boundary point k = (0.5, 0.5, 0) too.", "Holes, whose edge lies at a point near k = (0.51, 0, 0): 2.49 mₑ along c, 9.98 normal to the bc plane and 1100 along b, with a harmonic mean of 5.97. Their band comes within 0.02 eV of that edge at the zone-boundary point k = (0.5, 0.5, 0), where the gap counts as direct. Their density-of-states mass, that of one band with both spins which would hold as many carriers as all their valleys do, is 8.25 mₑ. At the edge's own wavevector, the next band of its spin lies 0.45 eV lower. Among the states within 0.1 eV of the edge, that vertical distance falls to about 0.12 eV. The other spin's edge lies about 3.51 eV lower.", "The gap of these bands, 1.66 eV, is well under HSE06's, 3.45, but HSE06 can overstate the gaps of such compounds, so either may be the nearer.", "A check of the slopes at some points suggests that the interpolation makes the electrons about 12% too heavy."], "on_the_method": {"known_error": "We have no test on magnets or on bands as narrow as its electrons' and holes', whose masses depend strongly on the functional and the U, and whose real carriers often hop as small polarons."}}, "run_times": {"this_property": ["r²SCAN+U single point with band energies, 5 runs (14 atoms, 384 k-points, spin-polarised): from 19 s (bands at 1 k-point) to 35 s (bands at 320 k-points) on 16 vCPUs (AMD EPYC), summing to 2.3 min.", "BoltzTraP2, band interpolation and Boltzmann transport (14 atoms, 6 bands, 329 irreducible k-points): 5 s on 4 vCPUs (Intel Xeon).", "Together these used 37 vCPU-minutes."]}}